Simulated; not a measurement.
{"formula": "GeSbS", "space_group": "C2/m", "property": "Seebeck coefficient against doping and temperature", "of": {"carriers": "electrons"}, "method": {"name": "Boltzmann equation at a constant relaxation time, on r²SCAN's bands with spin–orbit coupling and without rVV10", "program": "The DFT code and BoltzTraP2 26.3.1", "known_error": "In our tests on six undoped semimetals at 300 K, it had the wrong sign in four, and missed the measured coefficients by 9 to 177 μV/K. In later tests with the DFT code on ScAs and WSi₂, whose bands overlap by over 1 eV, it had the right signs, and missed their small coefficients by up to 7 μV/K. Our only test on a doped crystal whose bands overlap by over 0.1 eV in r²SCAN was Cu₃SbSe₄, which is really a semiconductor, and there it missed measured coefficients by up to 340 μV/K."}, "notes": ["Each mass is that of one parabolic band with as many electrons and the same conductivity or Seebeck coefficient. Those are of the electrons alone, and count the undoped crystal's own among them.", "While one sign of carrier conducts, the coefficient depends on how the relaxation time changes with energy, and not on its length. The second set of values has scattering in proportion to the density of states, which in doped crystals missed measurements by more, nearly always falling short, and sometimes had the wrong sign. Among undoped semimetals it had the measured sign in CoSi, NbP, NbAs, TaAs and ScAs, but on r²SCAN's bands not in Fe₂VAl.", "Doping only moves the Fermi level in the static crystal's bands, which is crude at 10²¹ per cm³. Phonon drag and polarons are left out, and whether the crystal can be so doped or so heated isn't calculated."], "caution": "Some of these results are doubtful; see the notes after them.", "structure": {"cell": {"a": 14.663, "b": 3.292, "c": 7.068, "beta": 114.19}, "sites": [["Ge", "4i", 0.0715, 0, 0.3631], ["Sb", "4i", 0.1288, 0, 0.7751], ["S", "4i", 0.3646, 0, 0.7583]], "relaxed_in": "r²SCAN+rVV10", "starting_structure": "a calculated one from the Alexandria database"}, "values": {"seebeck_coefficient_microvolt_per_K": null}, "ground_state": {"method": "r²SCAN+rVV10", "program": "dft", "energy_above_hull_meV_per_atom": 68, "magnetic_order": "none"}, "notes_on_the_results": {"notes": ["The interpolation misses further points by about 20 meV and puts a band edge 74 meV beyond every calculated level, which is more than our check allows. So the figures are only a guide, and aren't counted as this crystal's values.", "The undoped crystal's own electrons and holes change the coefficient by 10 μV/K or more up to 10²¹ per cm³ at 300 K, up to 10²¹ at 600 K and up to 10²¹ at 900 K, and the second set's often at heavier doping and lower temperature too. Those values hang on the overlap, and on giving electrons and holes the same relaxation time. r²SCAN can close a real gap.", "The bands have an overlap of 3.19 eV, against an overlap of 3.19 eV without spin–orbit coupling. A narrow gap or an overlap can change much with the method, and these results with it.", "Within 0.3 eV of their bottom, the conduction bands have minima at a point near k = (1, 0.37, 0) (2 valleys). Here k is in the reciprocal axes of the conventional cell. Valleys with a barrier of under 15 meV between them count as one.", "BoltzTraP2 interpolated the bands from 614 k-points that symmetry leaves distinct, and misses further points in and around the overlap by about 20 meV.", "If the real crystal has a gap, even HSE06 may leave it too narrow or closed, since the structure was relaxed without one, which can move the bonds that set it.", "The undoped values hang on the overlap, and the coefficient above all on the assumption that electrons and holes have the same relaxation time.", "The values without an axis are for grains of all orientations side by side. In so low a symmetry the axes are the conductivity's principal ones, which are found anew at each doping and temperature. It can conduct under 5% as well along the second and along the third as it does at best, so the coefficient there is of little use, and a few carriers of the other sign can set it.", "The highest power factor is sought among the dopings of 10¹⁷ to 10²¹ per cm³ that give the coefficient the carriers' own sign, and leave the Fermi level within 0.5 eV of the overlap. At 600 and 900 K it is still rising at one of those limits. At 300, 600 and 900 K its coefficient is under 100 μV/K in size, so the carriers' own conduction of heat would leave a poor thermoelectric."]}, "run_times": {"this_property": ["r²SCAN single point, 2 runs (6 atoms): 6 s (64 k-points) and 17 s (648 k-points) on 4 vCPUs (AMD EPYC).", "r²SCAN single point with band energies (6 atoms, 288 k-points, bands at 424 k-points): 15 s on 16 vCPUs (AMD EPYC).", "r²SCAN+SOC single point with band energies, 3 runs (6 atoms, 405 k-points): from 31 s (bands at 86 k-points) to 78 s (bands at 266 k-points) on 16 vCPUs (Intel Xeon), summing to 2.5 min.", "BoltzTraP2, band interpolation and Boltzmann transport (6 atoms, 9 bands, 614 irreducible k-points): 9 s on 4 vCPUs (Intel Xeon).", "BoltzTraP2, band interpolation and search for valleys (6 atoms, 9 bands, 614 irreducible k-points): 5 s on 4 vCPUs (Intel Xeon).", "Together these used 47 vCPU-minutes."]}}